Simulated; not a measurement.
{"series": "X–H + H in a bond of the channel → bare X + H₂, in a cell of charge −1 (X is the site's own atom), at the dangling bond that H109 leaves in a stack of SiO₂ on Si(001) (model 3), and in stacks of the same bonding, by the channel's share of Ge", "what_changes": "the channel's share of Ge", "about": "These values are gathered from the members' own records, and the series may have further members that aren't given here. A pair of members is compared in the methods that have both. The methods disagree on it if two put it in opposite orders, each by more than any stated margin, and it's otherwise too close to tell if one is within that margin. Signs are counted likewise. A percentage is null where the mean size is within the margin. Agreement between methods doesn't show that they're right.", "quantities": [{"quantity": "the barrier from the start, in eV", "methods_and_checks": [{"for": ["25%: a dangling bond on Si, backed by two Si and one Ge (a model of the Pb1 centre), with Si₀.₇₅Ge₀.₂₅"], "about": "Plane-wave PAW DFT, with waves that fade out about a cutoff of 510 eV and end at 561, the one k-point (¼, ¼, ¼) and 0.01 eV of Gaussian smearing. A learned potential proposed each route, and r²SCAN and HSE06 each relaxed its ends and its elastic band, unless a member's note says otherwise. The other hybrids are single points on HSE06's path, and the other functionals on r²SCAN's. Each member has its own lowest route, so the partner atoms can differ, as well as what the series changes. A route has a start and an end. Each is this route's own local minimum, with the reactants or the products side by side, and their lowest form can lie well under it. A site alone was relaxed once from the clean stack's structure, with no search for lower forms. Against 10 measured activation energies of H₂'s reaction with dangling bonds and of the H's loss, with zero-point terms, HSE06 was 0.35 eV off on average (16% of their size). That missed our marks, but beat predicting no change between like cases. The others' mean misses were: HISS 0.36 eV (17%), r²SCAN 0.39 eV (18%). At the Si and Ge of a channel, its barriers counted from H₂ in the gas were on average 0.33 eV too low (21%), and its energies to free an H atom 0.48 eV too high (18%). Some of the measured barriers count from H₂ dissolved in the oxide, which could move that first error by 0.1 eV (6%) either way. Those are all in Si, SiGe, SiC or SiO₂, and no other material's, passivant's or step's energy was checked. On SiO₂ on strained Si₀.₇₅Ge₀.₂₅(001): The disorder of so small a cell leaves a built-in field of about 0.5 V/nm in the film, in HSE06, which shifts its levels with depth. The alloy's order has two planes of pure Si and two of half Ge in turn, which a trend with depth will follow. The three planes beside interface 2 have no Ge."}, {"for": ["50%: a dangling bond on Si, backed by two Si and one Ge (a model of the Pb1 centre), with Si₀.₅Ge₀.₅"], "about": "Plane-wave PAW DFT, with waves that fade out about a cutoff of 510 eV and end at 561, the one k-point (¼, ¼, ¼) and 0.01 eV of Gaussian smearing. A learned potential proposed each route, and r²SCAN and HSE06 each relaxed its ends and its elastic band, unless a member's note says otherwise. The other hybrids are single points on HSE06's path, and the other functionals on r²SCAN's. Each member has its own lowest route, so the partner atoms can differ, as well as what the series changes. A route has a start and an end. Each is this route's own local minimum, with the reactants or the products side by side, and their lowest form can lie well under it. A site alone was relaxed once from the clean stack's structure, with no search for lower forms. Against 10 measured activation energies of H₂'s reaction with dangling bonds and of the H's loss, with zero-point terms, HSE06 was 0.35 eV off on average (16% of their size). That missed our marks, but beat predicting no change between like cases. The others' mean misses were: HISS 0.36 eV (17%), r²SCAN 0.39 eV (18%). At the Si and Ge of a channel, its barriers counted from H₂ in the gas were on average 0.33 eV too low (21%), and its energies to free an H atom 0.48 eV too high (18%). Some of the measured barriers count from H₂ dissolved in the oxide, which could move that first error by 0.1 eV (6%) either way. Those are all in Si, SiGe, SiC or SiO₂, and no other material's, passivant's or step's energy was checked. For SiO₂ on strained Si₀.₅Ge₀.₅(001), the HSE06 barrier for electrons from Si₀.₅Ge₀.₅ into amorphous SiO₂, as a mean over its interfaces, is 0.70 eV (23%) under one laboratory's measurement. On SiO₂ on strained Si₀.₅Ge₀.₅(001): The disorder of so small a cell leaves a built-in field of about 0.5 V/nm in the film, in HSE06, which shifts its levels with depth."}], "members": [{"member": "25%: a dangling bond on Si, backed by two Si and one Ge (a model of the Pb1 centre), with Si₀.₇₅Ge₀.₂₅", "note": "In HSE06 and r²SCAN H210 starts on Si99 alone, and not midway in a bond. In r²SCAN another route's start, with the reactants placed otherwise, lies 1.03 eV under this one's, so the barrier from there is that much higher. In r²SCAN another route's end, with the products placed otherwise, lies 0.17 eV under this one's, so the barrier from there is that much higher.", "HSE06": 1.24, "HISS": 1.45, "r²SCAN": 1.13}, {"member": "50%: a dangling bond on Si, backed by two Si and one Ge (a model of the Pb1 centre), with Si₀.₅Ge₀.₅", "note": "In HSE06 and r²SCAN H210 starts on Si99 alone, and not midway in a bond. In r²SCAN another route's end, with the products placed otherwise, lies 0.17 eV under this one's, so the barrier from there is that much higher.", "HSE06": 1.25, "HISS": 1.45, "r²SCAN": 1.14}], "agreement": {"margin": 0.05, "all methods": {"on_each_member's_sign": {"agree": 2, "disagree": 0}, "on_each_pair's_order": {"agree": 0, "disagree": 0, "too_close_to_tell": 1}}, "HISS against HSE06": {"on_each_member's_sign": {"agree": 2, "disagree": 0}, "on_each_pair's_order": {"agree": 0, "disagree": 0, "too_close_to_tell": 1}, "mean_difference": 0.205, "mean_absolute_difference_as_percent_of_the_mean_size": 16.5, "mean_absolute_difference_in_changes_between_members_as_percent_of_their_mean_size": null}, "r²SCAN against HSE06": {"on_each_member's_sign": {"agree": 2, "disagree": 0}, "on_each_pair's_order": {"agree": 0, "disagree": 0, "too_close_to_tell": 1}, "mean_difference": -0.11, "mean_absolute_difference_as_percent_of_the_mean_size": 8.8, "mean_absolute_difference_in_changes_between_members_as_percent_of_their_mean_size": null}}}, {"quantity": "the reverse barrier, in eV", "methods_and_checks": [{"for": ["25%: a dangling bond on Si, backed by two Si and one Ge (a model of the Pb1 centre), with Si₀.₇₅Ge₀.₂₅"], "about": "Plane-wave PAW DFT, with waves that fade out about a cutoff of 510 eV and end at 561, the one k-point (¼, ¼, ¼) and 0.01 eV of Gaussian smearing. A learned potential proposed each route, and r²SCAN and HSE06 each relaxed its ends and its elastic band, unless a member's note says otherwise. The other hybrids are single points on HSE06's path, and the other functionals on r²SCAN's. Each member has its own lowest route, so the partner atoms can differ, as well as what the series changes. A route has a start and an end. Each is this route's own local minimum, with the reactants or the products side by side, and their lowest form can lie well under it. A site alone was relaxed once from the clean stack's structure, with no search for lower forms. Against 10 measured activation energies of H₂'s reaction with dangling bonds and of the H's loss, with zero-point terms, HSE06 was 0.35 eV off on average (16% of their size). That missed our marks, but beat predicting no change between like cases. The others' mean misses were: HISS 0.36 eV (17%), r²SCAN 0.39 eV (18%). At the Si and Ge of a channel, its barriers counted from H₂ in the gas were on average 0.33 eV too low (21%), and its energies to free an H atom 0.48 eV too high (18%). Some of the measured barriers count from H₂ dissolved in the oxide, which could move that first error by 0.1 eV (6%) either way. Those are all in Si, SiGe, SiC or SiO₂, and no other material's, passivant's or step's energy was checked. On SiO₂ on strained Si₀.₇₅Ge₀.₂₅(001): The disorder of so small a cell leaves a built-in field of about 0.5 V/nm in the film, in HSE06, which shifts its levels with depth. The alloy's order has two planes of pure Si and two of half Ge in turn, which a trend with depth will follow. The three planes beside interface 2 have no Ge."}, {"for": ["50%: a dangling bond on Si, backed by two Si and one Ge (a model of the Pb1 centre), with Si₀.₅Ge₀.₅"], "about": "Plane-wave PAW DFT, with waves that fade out about a cutoff of 510 eV and end at 561, the one k-point (¼, ¼, ¼) and 0.01 eV of Gaussian smearing. A learned potential proposed each route, and r²SCAN and HSE06 each relaxed its ends and its elastic band, unless a member's note says otherwise. The other hybrids are single points on HSE06's path, and the other functionals on r²SCAN's. Each member has its own lowest route, so the partner atoms can differ, as well as what the series changes. A route has a start and an end. Each is this route's own local minimum, with the reactants or the products side by side, and their lowest form can lie well under it. A site alone was relaxed once from the clean stack's structure, with no search for lower forms. Against 10 measured activation energies of H₂'s reaction with dangling bonds and of the H's loss, with zero-point terms, HSE06 was 0.35 eV off on average (16% of their size). That missed our marks, but beat predicting no change between like cases. The others' mean misses were: HISS 0.36 eV (17%), r²SCAN 0.39 eV (18%). At the Si and Ge of a channel, its barriers counted from H₂ in the gas were on average 0.33 eV too low (21%), and its energies to free an H atom 0.48 eV too high (18%). Some of the measured barriers count from H₂ dissolved in the oxide, which could move that first error by 0.1 eV (6%) either way. Those are all in Si, SiGe, SiC or SiO₂, and no other material's, passivant's or step's energy was checked. For SiO₂ on strained Si₀.₅Ge₀.₅(001), the HSE06 barrier for electrons from Si₀.₅Ge₀.₅ into amorphous SiO₂, as a mean over its interfaces, is 0.70 eV (23%) under one laboratory's measurement. On SiO₂ on strained Si₀.₅Ge₀.₅(001): The disorder of so small a cell leaves a built-in field of about 0.5 V/nm in the film, in HSE06, which shifts its levels with depth."}], "members": [{"member": "25%: a dangling bond on Si, backed by two Si and one Ge (a model of the Pb1 centre), with Si₀.₇₅Ge₀.₂₅", "note": "In HSE06 and r²SCAN H210 starts on Si99 alone, and not midway in a bond. In r²SCAN another route's start, with the reactants placed otherwise, lies 1.03 eV under this one's, so the barrier from there is that much higher. In r²SCAN another route's end, with the products placed otherwise, lies 0.17 eV under this one's, so the barrier from there is that much higher.", "HSE06": 1.07, "HISS": 1.24, "r²SCAN": 0.99}, {"member": "50%: a dangling bond on Si, backed by two Si and one Ge (a model of the Pb1 centre), with Si₀.₅Ge₀.₅", "note": "In HSE06 and r²SCAN H210 starts on Si99 alone, and not midway in a bond. In r²SCAN another route's end, with the products placed otherwise, lies 0.17 eV under this one's, so the barrier from there is that much higher.", "HSE06": 1.08, "HISS": 1.26, "r²SCAN": 1.0}], "agreement": {"margin": 0.05, "all methods": {"on_each_member's_sign": {"agree": 2, "disagree": 0}, "on_each_pair's_order": {"agree": 0, "disagree": 0, "too_close_to_tell": 1}}, "HISS against HSE06": {"on_each_member's_sign": {"agree": 2, "disagree": 0}, "on_each_pair's_order": {"agree": 0, "disagree": 0, "too_close_to_tell": 1}, "mean_difference": 0.175, "mean_absolute_difference_as_percent_of_the_mean_size": 16.3, "mean_absolute_difference_in_changes_between_members_as_percent_of_their_mean_size": null}, "r²SCAN against HSE06": {"on_each_member's_sign": {"agree": 2, "disagree": 0}, "on_each_pair's_order": {"agree": 0, "disagree": 0, "too_close_to_tell": 1}, "mean_difference": -0.08, "mean_absolute_difference_as_percent_of_the_mean_size": 7.4, "mean_absolute_difference_in_changes_between_members_as_percent_of_their_mean_size": null}}}, {"quantity": "the reaction energy, in eV", "methods_and_checks": [{"for": ["25%: a dangling bond on Si, backed by two Si and one Ge (a model of the Pb1 centre), with Si₀.₇₅Ge₀.₂₅"], "about": "Plane-wave PAW DFT, with waves that fade out about a cutoff of 510 eV and end at 561, the one k-point (¼, ¼, ¼) and 0.01 eV of Gaussian smearing. A learned potential proposed each route, and r²SCAN and HSE06 each relaxed its ends and its elastic band, unless a member's note says otherwise. The other hybrids are single points on HSE06's path, and the other functionals on r²SCAN's. Each member has its own lowest route, so the partner atoms can differ, as well as what the series changes. A route has a start and an end. Each is this route's own local minimum, with the reactants or the products side by side, and their lowest form can lie well under it. A site alone was relaxed once from the clean stack's structure, with no search for lower forms. Against 10 measured activation energies of H₂'s reaction with dangling bonds and of the H's loss, with zero-point terms, HSE06 was 0.35 eV off on average (16% of their size). That missed our marks, but beat predicting no change between like cases. The others' mean misses were: HISS 0.36 eV (17%), r²SCAN 0.39 eV (18%). At the Si and Ge of a channel, its barriers counted from H₂ in the gas were on average 0.33 eV too low (21%), and its energies to free an H atom 0.48 eV too high (18%). Some of the measured barriers count from H₂ dissolved in the oxide, which could move that first error by 0.1 eV (6%) either way. Those are all in Si, SiGe, SiC or SiO₂, and no other material's, passivant's or step's energy was checked. On SiO₂ on strained Si₀.₇₅Ge₀.₂₅(001): The disorder of so small a cell leaves a built-in field of about 0.5 V/nm in the film, in HSE06, which shifts its levels with depth. The alloy's order has two planes of pure Si and two of half Ge in turn, which a trend with depth will follow. The three planes beside interface 2 have no Ge."}, {"for": ["50%: a dangling bond on Si, backed by two Si and one Ge (a model of the Pb1 centre), with Si₀.₅Ge₀.₅"], "about": "Plane-wave PAW DFT, with waves that fade out about a cutoff of 510 eV and end at 561, the one k-point (¼, ¼, ¼) and 0.01 eV of Gaussian smearing. A learned potential proposed each route, and r²SCAN and HSE06 each relaxed its ends and its elastic band, unless a member's note says otherwise. The other hybrids are single points on HSE06's path, and the other functionals on r²SCAN's. Each member has its own lowest route, so the partner atoms can differ, as well as what the series changes. A route has a start and an end. Each is this route's own local minimum, with the reactants or the products side by side, and their lowest form can lie well under it. A site alone was relaxed once from the clean stack's structure, with no search for lower forms. Against 10 measured activation energies of H₂'s reaction with dangling bonds and of the H's loss, with zero-point terms, HSE06 was 0.35 eV off on average (16% of their size). That missed our marks, but beat predicting no change between like cases. The others' mean misses were: HISS 0.36 eV (17%), r²SCAN 0.39 eV (18%). At the Si and Ge of a channel, its barriers counted from H₂ in the gas were on average 0.33 eV too low (21%), and its energies to free an H atom 0.48 eV too high (18%). Some of the measured barriers count from H₂ dissolved in the oxide, which could move that first error by 0.1 eV (6%) either way. Those are all in Si, SiGe, SiC or SiO₂, and no other material's, passivant's or step's energy was checked. For SiO₂ on strained Si₀.₅Ge₀.₅(001), the HSE06 barrier for electrons from Si₀.₅Ge₀.₅ into amorphous SiO₂, as a mean over its interfaces, is 0.70 eV (23%) under one laboratory's measurement. On SiO₂ on strained Si₀.₅Ge₀.₅(001): The disorder of so small a cell leaves a built-in field of about 0.5 V/nm in the film, in HSE06, which shifts its levels with depth."}], "members": [{"member": "25%: a dangling bond on Si, backed by two Si and one Ge (a model of the Pb1 centre), with Si₀.₇₅Ge₀.₂₅", "note": "In HSE06 and r²SCAN H210 starts on Si99 alone, and not midway in a bond. In r²SCAN another route's start, with the reactants placed otherwise, lies 1.03 eV under this one's, so the barrier from there is that much higher. In r²SCAN another route's end, with the products placed otherwise, lies 0.17 eV under this one's, so the barrier from there is that much higher.", "HSE06": 0.17, "HISS": 0.21, "r²SCAN": 0.15}, {"member": "50%: a dangling bond on Si, backed by two Si and one Ge (a model of the Pb1 centre), with Si₀.₅Ge₀.₅", "note": "In HSE06 and r²SCAN H210 starts on Si99 alone, and not midway in a bond. In r²SCAN another route's end, with the products placed otherwise, lies 0.17 eV under this one's, so the barrier from there is that much higher.", "HSE06": 0.17, "HISS": 0.19, "r²SCAN": 0.14}], "agreement": {"margin": 0.05, "all methods": {"on_each_member's_sign": {"agree": 2, "disagree": 0}, "on_each_pair's_order": {"agree": 0, "disagree": 0, "too_close_to_tell": 1}}, "HISS against HSE06": {"on_each_member's_sign": {"agree": 2, "disagree": 0}, "on_each_pair's_order": {"agree": 0, "disagree": 0, "too_close_to_tell": 1}, "mean_difference": 0.03, "mean_absolute_difference_as_percent_of_the_mean_size": 17.6, "mean_absolute_difference_in_changes_between_members_as_percent_of_their_mean_size": null}, "r²SCAN against HSE06": {"on_each_member's_sign": {"agree": 2, "disagree": 0}, "on_each_pair's_order": {"agree": 0, "disagree": 0, "too_close_to_tell": 1}, "mean_difference": -0.025, "mean_absolute_difference_as_percent_of_the_mean_size": 14.7, "mean_absolute_difference_in_changes_between_members_as_percent_of_their_mean_size": null}}}]}